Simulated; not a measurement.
{"material": "amorphous Sc₀.₈La₀.₂O₁.₀₉N₀.₂₇ on GaN", "family": "amorphous insulators on GaN and silicon carbide", "design": {"channel": "GaN", "host": "Sc", "guest": "La", "share": 0.2, "nitrogen": 0.2}, "what": "one periodic stack of amorphous Sc₀.₈La₀.₂O₁.₀₉N₀.₂₇ and GaN(0001), with two interfaces", "formula": "Ga120La9Sc37H18N134O57", "method": "Quenched from the melt with the learned potential PET-MAD, and partly relaxed in r²SCAN with the channel's inner planes held. The barriers use this stack's line-up, HSE06 edges for the channel, and dielectric-dependent PBE0 edges for the vibrating glass. The channel is two mirrored halves, whose backs are capped with hydrogen and face each other across a gap.", "check_against_measurements": {"summary": "Barriers for holes were compared with 18 photoemission values from three groups, mostly of simple oxides on GaN. A change of insulator within one group's values was 0.63 eV off, against 1.03 eV for predicting no change, but among the metal oxides alone it was hardly better than predicting no change. Barriers for electrons failed the same check (1.6 eV off, no better than no change), and oxynitrides, the interface's own dipole and the other properties are unchecked.", "properties": {"barrier for holes": {"bar": "missed, with an error in a change of 0.63 eV, where 0.5 was allowed and predicting no change gives 1.03", "least_change_taken_as_resolved": "0.65 eV"}}, "failed": {"barrier for electrons": "an error in a change of 1.63 eV, against a bar of 0.50 and 1.60 for predicting no change"}}, "known_limit": "Against 12 measured cases on GaN and SiC, ten of this method's conduction edges were within about 0.8 eV, as often high as low. MgO's was about 3 eV too low, and that of an oxide of Al and Ti 1.5 eV too high. So a change in the barrier for electrons between insulators was no better than predicting none.", "caveats": ["By our own rule, a cell is partly crystallised if its cations' strongest Bragg peak is over half a perfect crystal's. Glassy ones have 0.15 to 0.4 of it, and some lie between.", "The hybrid's gaps of these glasses can miss those of real films by about 2 eV either way. Silica's is 9.9 eV against a measured 8.9 (Afanas'ev and Stesmans, 2000), and MgO's barriers on GaN are 2.3 eV for holes and 0.1 for electrons, against a measured 1.2 and 2.8 (Supardan and colleagues, 2019)."], "quench_ps": 13.8, "partly_crystallised": false, "strongest_bragg_peak_of_the_cations": 0.255, "barriers_ev": {"electrons": 1.025, "holes": 0.006}, "r2scan_gap_at_one_k_point_ev": 2.054, "largest_force_left_ev_angstrom": 0.07, "structure_from_learned_potential": {"lattice_angstrom": [[9.567, 5.524, 0.0], [-9.567, 5.524, 0.0], [0.0, 0.0, 45.771]], "sites_fractional": [["Ga", 0.0047, 0.4991, 0.6108], ["Ga", 0.1714, 0.8317, 0.6122], ["Ga", 0.0062, 0.9999, 0.6121], ["Ga", 0.1745, 0.3312, 0.6139], ["Ga", 0.3373, 0.6637, 0.6134], ["Ga", 0.3379, 0.1654, 0.6136], ["Ga", 0.5026, 0.4961, 0.6134], ["Ga", 0.6714, 0.8327, 0.6133], ["Ga", 0.5043, 0.9992, 0.6139], ["Ga", 0.6707, 0.3314, 0.6136], ["Ga", 0.838, 0.6642, 0.6112], ["Ga", 0.8372, 0.1641, 0.6119], ["N", 0.1721, 0.6647, 0.5981], ["N", 0.3395, 0.0008, 0.5989], ["N", 0.1725, 0.1646, 0.5986], ["N", 0.339, 0.4993, 0.5989], ["N", 0.5039, 0.8325, 0.6], ["N", 0.5044, 0.3312, 0.5995], ["N", 0.6689, 0.6644, 0.5994], ["N", 0.8374, 0.9977, 0.5988], ["N", 0.6701, 0.1654, 0.5993], ["N", 0.8354, 0.4961, 0.5984], ["N", 0.0033, 0.8321, 0.5982], ["N", 0.0052, 0.3309, 0.5989], ["Ga", 0.1678, 0.6667, 0.5559], ["Ga", 0.3344, 0.0006, 0.5564], ["Ga", 0.1677, 0.1666, 0.5562], ["Ga", 0.3339, 0.5, 0.5565], ["Ga", 0.5003, 0.8333, 0.5568], ["Ga", 0.5004, 0.333, 0.5566], ["Ga", 0.6664, 0.6663, 0.5564], ["Ga", 0.8338, 0.9994, 0.5561], ["Ga", 0.6667, 0.1665, 0.5564], ["Ga", 0.8332, 0.4991, 0.5558], ["Ga", 0.0006, 0.8335, 0.5559], ["Ga", 0.001, 0.3328, 0.5562], ["N", 0.0, 0.5, 0.5423], ["N", 0.1667, 0.8333, 0.5423], ["N", 0.0, 0.0, 0.5423], ["N", 0.1667, 0.3333, 0.5423], ["N", 0.3333, 0.6667, 0.5423], ["N", 0.3333, 0.1667, 0.5423], ["N", 0.5, 0.5, 0.5423], ["N", 0.6667, 0.8333, 0.5423], ["N", 0.5, 0.0, 0.5423], ["N", 0.6667, 0.3333, 0.5423], ["N", 0.8333, 0.6667, 0.5423], ["N", 0.8333, 0.1667, 0.5423], ["Ga", 0.0, 0.5, 0.4995], ["Ga", 0.1667, 0.8333, 0.4995], ["Ga", 0.0, 0.0, 0.4995], ["Ga", 0.1667, 0.3333, 0.4995], ["Ga", 0.3333, 0.6667, 0.4995], ["Ga", 0.3333, 0.1667, 0.4995], ["Ga", 0.5, 0.5, 0.4995], ["Ga", 0.6667, 0.8333, 0.4995], ["Ga", 0.5, 0.0, 0.4995], ["Ga", 0.6667, 0.3333, 0.4995], ["Ga", 0.8333, 0.6667, 0.4995], ["Ga", 0.8333, 0.1667, 0.4995], ["N", 0.1667, 0.6667, 0.4855], ["N", 0.3333, 1.0, 0.4855], ["N", 0.1667, 0.1667, 0.4855], ["N", 0.3333, 0.5, 0.4855], ["N", 0.5, 0.8333, 0.4855], ["N", 0.5, 0.3333, 0.4855], ["N", 0.6667, 0.6667, 0.4855], ["N", 0.8333, 1.0, 0.4855], ["N", 0.6667, 0.1667, 0.4855], ["N", 0.8333, 0.5, 0.4855], ["N", 0.0, 0.8333, 0.4855], ["N", 1.0, 0.3333, 0.4855], ["Ga", 0.1667, 0.6667, 0.4428], ["Ga", 0.3333, 1.0, 0.4428], ["Ga", 0.1667, 0.1667, 0.4428], ["Ga", 0.3333, 0.5, 0.4428], ["Ga", 0.5, 0.8333, 0.4428], ["Ga", 0.5, 0.3333, 0.4428], ["Ga", 0.6667, 0.6667, 0.4428], ["Ga", 0.8333, 1.0, 0.4428], ["Ga", 0.6667, 0.1667, 0.4428], ["Ga", 0.8333, 0.5, 0.4428], ["Ga", 0.0, 0.8333, 0.4428], ["Ga", 1.0, 0.3333, 0.4428], ["N", 0.0, 0.5, 0.4288], ["N", 0.1667, 0.8333, 0.4288], ["N", 0.0, 0.0, 0.4288], ["N", 0.1667, 0.3333, 0.4288], ["N", 0.3333, 0.6667, 0.4288], ["N", 0.3333, 0.1667, 0.4288], ["N", 0.5, 0.5, 0.4288], ["N", 0.6667, 0.8333, 0.4288], ["N", 0.5, 0.0, 0.4288], ["N", 0.6667, 0.3333, 0.4288], ["N", 0.8333, 0.6667, 0.4288], ["N", 0.8333, 0.1667, 0.4288], ["Ga", 0.0, 0.5, 0.386], ["Ga", 0.1667, 0.8333, 0.386], ["Ga", 0.0, 0.0, 0.386], ["Ga", 0.1667, 0.3333, 0.386], ["Ga", 0.3333, 0.6667, 0.386], ["Ga", 0.3333, 0.1667, 0.386], ["Ga", 0.5, 0.5, 0.386], ["Ga", 0.6667, 0.8333, 0.386], ["Ga", 0.5, 0.0, 0.386], ["Ga", 0.6667, 0.3333, 0.386], ["Ga", 0.8333, 0.6667, 0.386], ["Ga", 0.8333, 0.1667, 0.386], ["N", 0.1667, 0.6667, 0.372], ["N", 0.3333, 1.0, 0.372], ["N", 0.1667, 0.1667, 0.372], ["N", 0.3333, 0.5, 0.372], ["N", 0.5, 0.8333, 0.372], ["N", 0.5, 0.3333, 0.372], ["N", 0.6667, 0.6667, 0.372], ["N", 0.8333, 1.0, 0.372], ["N", 0.6667, 0.1667, 0.372], ["N", 0.8333, 0.5, 0.372], ["N", 0.0, 0.8333, 0.372], ["N", 1.0, 0.3333, 0.372], ["H", 0.3333, 1.0, 0.3498], ["H", 0.1667, 0.1667, 0.3498], ["H", 0.3333, 0.5, 0.3498], ["H", 0.5, 0.8333, 0.3498], ["H", 0.6667, 0.6667, 0.3498], ["H", 0.6667, 0.1667, 0.3498], ["H", 0.8333, 0.5, 0.3498], ["H", 0.0, 0.8333, 0.3498], ["H", 1.0, 0.3333, 0.3498], ["Ga", 0.0179, 0.5148, 0.9991], ["Ga", 0.1681, 0.8447, 0.9974], ["Ga", 0.9984, 0.0037, 0.995], ["Ga", 0.1605, 0.3314, 0.9981], ["Ga", 0.3396, 0.6677, 0.9993], ["Ga", 0.3273, 0.1722, 0.0025], ["Ga", 0.4978, 0.5017, 0.0088], ["Ga", 0.6681, 0.8412, 0.006], ["Ga", 0.496, 0.0013, 0.9999], ["Ga", 0.668, 0.338, 0.9986], ["Ga", 0.8377, 0.6733, 0.998], ["Ga", 0.8305, 0.1765, 0.9984], ["N", 0.1807, 0.683, 0.0137], ["N", 0.3331, 0.0068, 0.014], ["N", 0.1569, 0.1664, 0.0147], ["N", 0.3288, 0.498, 0.0144], ["N", 0.5005, 0.8363, 0.0148], ["N", 0.5018, 0.3375, 0.0153], ["N", 0.6677, 0.6713, 0.0131], ["N", 0.8347, 0.0077, 0.0126], ["N", 0.6631, 0.1692, 0.0139], ["N", 0.8395, 0.5068, 0.0121], ["N", 0.9998, 0.8393, 0.0126], ["N", 0.998, 0.3395, 0.0137], ["Ga", 0.1681, 0.6693, 0.0563], ["Ga", 0.3327, 0.9998, 0.0566], ["Ga", 0.1642, 0.1664, 0.0565], ["Ga", 0.3296, 0.4991, 0.0576], ["Ga", 0.4985, 0.8337, 0.0576], ["Ga", 0.5006, 0.3313, 0.0581], ["Ga", 0.6694, 0.6681, 0.0582], ["Ga", 0.8369, 0.0038, 0.0565], ["Ga", 0.6666, 0.1669, 0.0563], ["Ga", 0.8348, 0.5007, 0.0555], ["Ga", 0.0012, 0.8352, 0.0555], ["Ga", 0.9995, 0.3344, 0.0562], ["N", 0.0, 0.5, 0.0707], ["N", 0.1667, 0.8333, 0.0707], ["N", 0.0, 0.0, 0.0707], ["N", 0.1667, 0.3333, 0.0707], ["N", 0.3333, 0.6667, 0.0707], ["N", 0.3333, 0.1667, 0.0707], ["N", 0.5, 0.5, 0.0707], ["N", 0.6667, 0.8333, 0.0707], ["N", 0.5, 0.0, 0.0707], ["N", 0.6667, 0.3333, 0.0707], ["N", 0.8333, 0.6667, 0.0707], ["N", 0.8333, 0.1667, 0.0707], ["Ga", 0.0, 0.5, 0.1135], ["Ga", 0.1667, 0.8333, 0.1135], ["Ga", 0.0, 0.0, 0.1135], ["Ga", 0.1667, 0.3333, 0.1135], ["Ga", 0.3333, 0.6667, 0.1135], ["Ga", 0.3333, 0.1667, 0.1135], ["Ga", 0.5, 0.5, 0.1135], ["Ga", 0.6667, 0.8333, 0.1135], ["Ga", 0.5, 0.0, 0.1135], ["Ga", 0.6667, 0.3333, 0.1135], ["Ga", 0.8333, 0.6667, 0.1135], ["Ga", 0.8333, 0.1667, 0.1135], ["N", 0.1667, 0.6667, 0.1275], ["N", 0.3333, 1.0, 0.1275], ["N", 0.1667, 0.1667, 0.1275], ["N", 0.3333, 0.5, 0.1275], ["N", 0.5, 0.8333, 0.1275], ["N", 0.5, 0.3333, 0.1275], ["N", 0.6667, 0.6667, 0.1275], ["N", 0.8333, 1.0, 0.1275], ["N", 0.6667, 0.1667, 0.1275], ["N", 0.8333, 0.5, 0.1275], ["N", 0.0, 0.8333, 0.1275], ["N", 1.0, 0.3333, 0.1275], ["Ga", 0.1667, 0.6667, 0.1702], ["Ga", 0.3333, 1.0, 0.1702], ["Ga", 0.1667, 0.1667, 0.1702], ["Ga", 0.3333, 0.5, 0.1702], ["Ga", 0.5, 0.8333, 0.1702], ["Ga", 0.5, 0.3333, 0.1702], ["Ga", 0.6667, 0.6667, 0.1702], ["Ga", 0.8333, 1.0, 0.1702], ["Ga", 0.6667, 0.1667, 0.1702], ["Ga", 0.8333, 0.5, 0.1702], ["Ga", 0.0, 0.8333, 0.1702], ["Ga", 1.0, 0.3333, 0.1702], ["N", 0.0, 0.5, 0.1842], ["N", 0.1667, 0.8333, 0.1842], ["N", 0.0, 0.0, 0.1842], ["N", 0.1667, 0.3333, 0.1842], ["N", 0.3333, 0.6667, 0.1842], ["N", 0.3333, 0.1667, 0.1842], ["N", 0.5, 0.5, 0.1842], ["N", 0.6667, 0.8333, 0.1842], ["N", 0.5, 0.0, 0.1842], ["N", 0.6667, 0.3333, 0.1842], ["N", 0.8333, 0.6667, 0.1842], ["N", 0.8333, 0.1667, 0.1842], ["Ga", 0.0, 0.5, 0.227], ["Ga", 0.1667, 0.8333, 0.227], ["Ga", 0.0, 0.0, 0.227], ["Ga", 0.1667, 0.3333, 0.227], ["Ga", 0.3333, 0.6667, 0.227], ["Ga", 0.3333, 0.1667, 0.227], ["Ga", 0.5, 0.5, 0.227], ["Ga", 0.6667, 0.8333, 0.227], ["Ga", 0.5, 0.0, 0.227], ["Ga", 0.6667, 0.3333, 0.227], ["Ga", 0.8333, 0.6667, 0.227], ["Ga", 0.8333, 0.1667, 0.227], ["N", 0.1667, 0.6667, 0.241], ["N", 0.3333, 1.0, 0.241], ["N", 0.1667, 0.1667, 0.241], ["N", 0.3333, 0.5, 0.241], ["N", 0.5, 0.8333, 0.241], ["N", 0.5, 0.3333, 0.241], ["N", 0.6667, 0.6667, 0.241], ["N", 0.8333, 1.0, 0.241], ["N", 0.6667, 0.1667, 0.241], ["N", 0.8333, 0.5, 0.241], ["N", 0.0, 0.8333, 0.241], ["N", 1.0, 0.3333, 0.241], ["H", 0.3333, 1.0, 0.2632], ["H", 0.1667, 0.1667, 0.2632], ["H", 0.3333, 0.5, 0.2632], ["H", 0.5, 0.8333, 0.2632], ["H", 0.6667, 0.6667, 0.2632], ["H", 0.6667, 0.1667, 0.2632], ["H", 0.8333, 0.5, 0.2632], ["H", 0.0, 0.8333, 0.2632], ["H", 1.0, 0.3333, 0.2632], ["N", 0.1773, 0.8292, 0.6524], ["Sc", 0.6817, 0.662, 0.6764], ["N", 0.5886, 0.2295, 0.8455], ["O", 0.329, 0.4912, 0.7593], ["O", 0.5185, 0.6316, 0.7048], ["O", 0.3638, 0.882, 0.8163], ["O", 0.0831, 0.2062, 0.8425], ["O", 0.0151, 0.1741, 0.7], ["N", 0.8429, 0.8181, 0.7012], ["O", 0.8568, 0.3351, 0.6988], ["O", 0.8082, 0.8755, 0.8763], ["N", 0.4518, 0.7348, 0.8956], ["O", 0.5267, 0.8271, 0.7414], ["Sc", 0.5154, 0.6581, 0.9294], ["Sc", 0.6241, 0.1486, 0.9401], ["Sc", 0.7466, 0.216, 0.873], ["O", 0.2605, 0.5657, 0.8415], ["O", 0.6836, 0.8326, 0.6542], ["Sc", 0.4116, 0.3503, 0.7521], ["O", 0.169, 0.4896, 0.6997], ["O", 0.3102, 0.2126, 0.9644], ["Sc", 0.1736, 0.8429, 0.7995], ["O", 0.3153, 0.9106, 0.7605], ["O", 0.2881, 0.8876, 0.8763], ["Sc", 0.1817, 0.168, 0.6813], ["Sc", 0.3917, 0.7937, 0.858], ["Sc", 0.3331, 0.9897, 0.6755], ["Sc", 0.5006, 0.1011, 0.7494], ["Sc", 0.3388, 0.4817, 0.6804], ["N", 0.5017, 0.4774, 0.9104], ["O", 0.6951, 0.5079, 0.7018], ["Sc", 0.4503, 0.8466, 0.7791], ["La", 0.664, 0.4718, 0.8739], ["O", 0.0664, 0.9367, 0.8981], ["La", 0.8909, 0.5255, 0.7949], ["O", 0.8415, 0.6555, 0.6519], ["O", 0.3303, 0.3206, 0.796], ["Sc", 0.8078, 0.6752, 0.7361], ["O", 0.9944, 0.3905, 0.7815], ["Sc", 0.0059, 0.8272, 0.6742], ["N", 0.6088, 0.9497, 0.8466], ["Sc", 0.9867, 0.186, 0.9381], ["O", 0.5876, 0.0657, 0.8993], ["La", 0.3049, 0.3993, 0.8814], ["O", 0.7517, 0.3525, 0.8998], ["N", 0.1857, 0.3254, 0.6543], ["Sc", 0.3465, 0.5101, 0.8074], ["Sc", 0.9586, 0.9316, 0.7792], ["O", 0.1812, 0.8845, 0.957], ["Sc", 0.537, 0.6521, 0.7525], ["O", 0.0552, 0.6774, 0.832], ["Sc", 0.0723, 0.5269, 0.8546], ["Sc", 0.6894, 0.1727, 0.6801], ["O", 0.6759, 0.3292, 0.6551], ["Sc", 0.4782, 0.326, 0.9407], ["O", 0.4926, 0.7032, 0.7957], ["O", 0.4062, 0.1495, 0.9184], ["O", 0.9038, 0.354, 0.8429], ["O", 0.1303, 0.3366, 0.9597], ["La", 0.2848, 0.7682, 0.9331], ["Sc", 0.0151, 0.3272, 0.6723], ["O", 0.8297, 0.6801, 0.9577], ["O", 0.3491, 0.1665, 0.6552], ["Sc", 0.5518, 0.3976, 0.8066], ["Sc", 0.8705, 0.8239, 0.9261], ["O", 0.4886, 0.2315, 0.774], ["La", 0.5068, 0.8258, 0.6901], ["O", 0.7567, 0.81, 0.7581], ["O", 0.8678, 0.6624, 0.8961], ["O", 0.8375, 0.1573, 0.6528], ["O", 0.3345, 0.2126, 0.8622], ["Sc", 0.8553, 0.9944, 0.6801], ["N", 0.6508, 0.3355, 0.958], ["Sc", 0.5104, 0.3303, 0.6833], ["O", 0.0738, 0.5738, 0.9607], ["Sc", 0.7383, 0.9834, 0.7479], ["O", 0.8633, 0.1313, 0.8938], ["O", 0.0093, 0.6681, 0.7015], ["N", 0.6281, 0.0529, 0.7768], ["O", 0.5143, 0.0075, 0.6551], ["Sc", 0.6652, 0.9272, 0.8943], ["La", 0.0923, 0.3448, 0.7414], ["Sc", 0.1856, 0.0536, 0.9358], ["O", 0.5093, 0.4875, 0.6545], ["O", 0.0919, 0.6197, 0.8926], ["La", 0.6807, 0.7708, 0.8338], ["O", 0.9456, 0.1056, 0.7633], ["La", 0.8787, 0.515, 0.9357], ["O", 0.3386, 0.6551, 0.6545], ["Sc", 0.17, 0.6605, 0.6751], ["O", 0.1708, 0.9772, 0.7028], ["N", 0.13, 0.9869, 0.8055], ["Sc", 0.5527, 0.065, 0.8202], ["Sc", 0.9943, 0.0678, 0.8776], ["O", 0.3889, 0.6656, 0.9605], ["O", 0.6956, 0.8324, 0.9308], ["O", 0.0121, 0.999, 0.6533], ["Sc", 0.0617, 0.7761, 0.8765], ["O", 0.8569, 0.9488, 0.8124], ["N", 0.6075, 0.5138, 0.7646], ["Sc", 0.1526, 0.8249, 0.7305], ["O", 0.7374, 0.5425, 0.8245], ["O", 0.0051, 0.4966, 0.6518], ["La", 0.8992, 0.1789, 0.8104], ["O", 0.1353, 0.2054, 0.9065], ["Sc", 0.2289, 0.1688, 0.8253], ["Sc", 0.4216, 0.0999, 0.8785], ["O", 0.482, 0.5009, 0.8364], ["N", 0.9936, 0.7428, 0.7648], ["O", 0.811, 0.1785, 0.9576], ["N", 0.3453, 0.3185, 0.7074], ["O", 0.7166, 0.0288, 0.7056], ["N", 0.9917, 0.0084, 0.9534], ["Sc", 0.8464, 0.4931, 0.6798], ["O", 0.4854, 0.9764, 0.9601], ["O", 0.301, 0.8206, 0.703], ["O", 0.519, 0.156, 0.7055]]}, "structure_after_r2scan": {"lattice_angstrom": [[9.567, 5.524, 0.0], [-9.567, 5.524, 0.0], [0.0, 0.0, 45.771]], "sites_fractional": [["Ga", 0.0018, 0.4967, 0.611], ["Ga", 0.169, 0.8294, 0.6125], ["Ga", 0.0034, 0.9978, 0.6123], ["Ga", 0.172, 0.3287, 0.6141], ["Ga", 0.3347, 0.6611, 0.6135], ["Ga", 0.3352, 0.1632, 0.6138], ["Ga", 0.4998, 0.4936, 0.6136], ["Ga", 0.6687, 0.8303, 0.6135], ["Ga", 0.5018, 0.9971, 0.614], ["Ga", 0.668, 0.3291, 0.6139], ["Ga", 0.8351, 0.6617, 0.6114], ["Ga", 0.8341, 0.1615, 0.6121], ["N", 0.1698, 0.6621, 0.5983], ["N", 0.3375, 0.9989, 0.5991], ["N", 0.1701, 0.1621, 0.5987], ["N", 0.3368, 0.4972, 0.599], ["N", 0.5015, 0.8304, 0.6], ["N", 0.502, 0.3292, 0.5997], ["N", 0.6665, 0.6622, 0.5995], ["N", 0.8349, 0.9956, 0.599], ["N", 0.6677, 0.1635, 0.5994], ["N", 0.833, 0.494, 0.5986], ["N", 0.0005, 0.8299, 0.5984], ["N", 0.0024, 0.3286, 0.5991], ["Ga", 0.1676, 0.6664, 0.5561], ["Ga", 0.3342, 0.0004, 0.5566], ["Ga", 0.1675, 0.1664, 0.5564], ["Ga", 0.3337, 0.4997, 0.5566], ["Ga", 0.4999, 0.8331, 0.5569], ["Ga", 0.5001, 0.3327, 0.5567], ["Ga", 0.6661, 0.666, 0.5566], ["Ga", 0.8336, 0.9993, 0.5563], ["Ga", 0.6664, 0.1663, 0.5566], ["Ga", 0.8329, 0.4988, 0.556], ["Ga", 0.0003, 0.8333, 0.5561], ["Ga", 0.0008, 0.3326, 0.5565], ["N", 0.0, 0.5, 0.5423], ["N", 0.1667, 0.8333, 0.5423], ["N", 0.0, 0.0, 0.5423], ["N", 0.1667, 0.3333, 0.5423], ["N", 0.3333, 0.6667, 0.5423], ["N", 0.3333, 0.1667, 0.5423], ["N", 0.5, 0.5, 0.5423], ["N", 0.6667, 0.8333, 0.5423], ["N", 0.5, 0.0, 0.5423], ["N", 0.6667, 0.3333, 0.5423], ["N", 0.8333, 0.6667, 0.5423], ["N", 0.8333, 0.1667, 0.5423], ["Ga", 0.0, 0.5, 0.4995], ["Ga", 0.1667, 0.8333, 0.4995], ["Ga", 0.0, 0.0, 0.4995], ["Ga", 0.1667, 0.3333, 0.4995], ["Ga", 0.3333, 0.6667, 0.4995], ["Ga", 0.3333, 0.1667, 0.4995], ["Ga", 0.5, 0.5, 0.4995], ["Ga", 0.6667, 0.8333, 0.4995], ["Ga", 0.5, 0.0, 0.4995], ["Ga", 0.6667, 0.3333, 0.4995], ["Ga", 0.8333, 0.6667, 0.4995], ["Ga", 0.8333, 0.1667, 0.4995], ["N", 0.1667, 0.6667, 0.4855], ["N", 0.3333, 1.0, 0.4855], ["N", 0.1667, 0.1667, 0.4855], ["N", 0.3333, 0.5, 0.4855], ["N", 0.5, 0.8333, 0.4855], ["N", 0.5, 0.3333, 0.4855], ["N", 0.6667, 0.6667, 0.4855], ["N", 0.8333, 1.0, 0.4855], ["N", 0.6667, 0.1667, 0.4855], ["N", 0.8333, 0.5, 0.4855], ["N", 0.0, 0.8333, 0.4855], ["N", 1.0, 0.3333, 0.4855], ["Ga", 0.1667, 0.6667, 0.4428], ["Ga", 0.3333, 1.0, 0.4428], ["Ga", 0.1667, 0.1667, 0.4428], ["Ga", 0.3333, 0.5, 0.4428], ["Ga", 0.5, 0.8333, 0.4428], ["Ga", 0.5, 0.3333, 0.4428], ["Ga", 0.6667, 0.6667, 0.4428], ["Ga", 0.8333, 1.0, 0.4428], ["Ga", 0.6667, 0.1667, 0.4428], ["Ga", 0.8333, 0.5, 0.4428], ["Ga", 0.0, 0.8333, 0.4428], ["Ga", 1.0, 0.3333, 0.4428], ["N", 0.0, 0.5, 0.4288], ["N", 0.1667, 0.8333, 0.4288], ["N", 0.0, 0.0, 0.4288], ["N", 0.1667, 0.3333, 0.4288], ["N", 0.3333, 0.6667, 0.4288], ["N", 0.3333, 0.1667, 0.4288], ["N", 0.5, 0.5, 0.4288], ["N", 0.6667, 0.8333, 0.4288], ["N", 0.5, 0.0, 0.4288], ["N", 0.6667, 0.3333, 0.4288], ["N", 0.8333, 0.6667, 0.4288], ["N", 0.8333, 0.1667, 0.4288], ["Ga", 0.0, 0.5, 0.386], ["Ga", 0.1667, 0.8333, 0.386], ["Ga", 0.0, 0.0, 0.386], ["Ga", 0.1667, 0.3333, 0.386], ["Ga", 0.3333, 0.6667, 0.386], ["Ga", 0.3333, 0.1667, 0.386], ["Ga", 0.5, 0.5, 0.386], ["Ga", 0.6667, 0.8333, 0.386], ["Ga", 0.5, 0.0, 0.386], ["Ga", 0.6667, 0.3333, 0.386], ["Ga", 0.8333, 0.6667, 0.386], ["Ga", 0.8333, 0.1667, 0.386], ["N", 0.1667, 0.6667, 0.372], ["N", 0.3333, 1.0, 0.372], ["N", 0.1667, 0.1667, 0.372], ["N", 0.3333, 0.5, 0.372], ["N", 0.5, 0.8333, 0.372], ["N", 0.5, 0.3333, 0.372], ["N", 0.6667, 0.6667, 0.372], ["N", 0.8333, 1.0, 0.372], ["N", 0.6667, 0.1667, 0.372], ["N", 0.8333, 0.5, 0.372], ["N", 0.0, 0.8333, 0.372], ["N", 1.0, 0.3333, 0.372], ["H", 0.3333, 1.0, 0.3498], ["H", 0.1667, 0.1667, 0.3498], ["H", 0.3333, 0.5, 0.3498], ["H", 0.5, 0.8333, 0.3498], ["H", 0.6667, 0.6667, 0.3498], ["H", 0.6667, 0.1667, 0.3498], ["H", 0.8333, 0.5, 0.3498], ["H", 0.0, 0.8333, 0.3498], ["H", 1.0, 0.3333, 0.3498], ["Ga", 0.0145, 0.5132, 0.9988], ["Ga", 0.1657, 0.8432, 0.9974], ["Ga", 0.9956, 0.0019, 0.9953], ["Ga", 0.1577, 0.3293, 0.9981], ["Ga", 0.3363, 0.667, 0.9989], ["Ga", 0.3247, 0.1705, 0.0022], ["Ga", 0.4957, 0.5006, 0.0083], ["Ga", 0.6658, 0.8402, 0.0049], ["Ga", 0.4946, 0.0013, 0.9997], ["Ga", 0.6647, 0.336, 0.9987], ["Ga", 0.8358, 0.6716, 0.9979], ["Ga", 0.8286, 0.1756, 0.9988], ["N", 0.1778, 0.6813, 0.0137], ["N", 0.331, 0.0056, 0.014], ["N", 0.1551, 0.1651, 0.0148], ["N", 0.3269, 0.4976, 0.0141], ["N", 0.4985, 0.835, 0.0145], ["N", 0.4985, 0.3359, 0.0154], ["N", 0.6661, 0.6706, 0.0132], ["N", 0.8321, 0.0066, 0.0128], ["N", 0.6614, 0.168, 0.0142], ["N", 0.837, 0.5054, 0.0123], ["N", 0.9977, 0.8376, 0.0128], ["N", 0.9963, 0.3392, 0.0139], ["Ga", 0.1679, 0.6693, 0.056], ["Ga", 0.3324, 0.9997, 0.0563], ["Ga", 0.1639, 0.1662, 0.0564], ["Ga", 0.3292, 0.499, 0.0573], ["Ga", 0.4985, 0.8338, 0.0571], ["Ga", 0.5002, 0.3313, 0.0578], ["Ga", 0.6692, 0.6683, 0.0577], ["Ga", 0.8361, 0.0033, 0.0562], ["Ga", 0.6663, 0.1667, 0.0563], ["Ga", 0.8346, 0.5005, 0.0553], ["Ga", 0.0009, 0.835, 0.0554], ["Ga", 0.9992, 0.3343, 0.056], ["N", 0.0, 0.5, 0.0707], ["N", 0.1667, 0.8333, 0.0707], ["N", 0.0, 0.0, 0.0707], ["N", 0.1667, 0.3333, 0.0707], ["N", 0.3333, 0.6667, 0.0707], ["N", 0.3333, 0.1667, 0.0707], ["N", 0.5, 0.5, 0.0707], ["N", 0.6667, 0.8333, 0.0707], ["N", 0.5, 0.0, 0.0707], ["N", 0.6667, 0.3333, 0.0707], ["N", 0.8333, 0.6667, 0.0707], ["N", 0.8333, 0.1667, 0.0707], ["Ga", 0.0, 0.5, 0.1135], ["Ga", 0.1667, 0.8333, 0.1135], ["Ga", 0.0, 0.0, 0.1135], ["Ga", 0.1667, 0.3333, 0.1135], ["Ga", 0.3333, 0.6667, 0.1135], ["Ga", 0.3333, 0.1667, 0.1135], ["Ga", 0.5, 0.5, 0.1135], ["Ga", 0.6667, 0.8333, 0.1135], ["Ga", 0.5, 0.0, 0.1135], ["Ga", 0.6667, 0.3333, 0.1135], ["Ga", 0.8333, 0.6667, 0.1135], ["Ga", 0.8333, 0.1667, 0.1135], ["N", 0.1667, 0.6667, 0.1275], ["N", 0.3333, 1.0, 0.1275], ["N", 0.1667, 0.1667, 0.1275], ["N", 0.3333, 0.5, 0.1275], ["N", 0.5, 0.8333, 0.1275], ["N", 0.5, 0.3333, 0.1275], ["N", 0.6667, 0.6667, 0.1275], ["N", 0.8333, 1.0, 0.1275], ["N", 0.6667, 0.1667, 0.1275], ["N", 0.8333, 0.5, 0.1275], ["N", 0.0, 0.8333, 0.1275], ["N", 1.0, 0.3333, 0.1275], ["Ga", 0.1667, 0.6667, 0.1702], ["Ga", 0.3333, 1.0, 0.1702], ["Ga", 0.1667, 0.1667, 0.1702], ["Ga", 0.3333, 0.5, 0.1702], ["Ga", 0.5, 0.8333, 0.1702], ["Ga", 0.5, 0.3333, 0.1702], ["Ga", 0.6667, 0.6667, 0.1702], ["Ga", 0.8333, 1.0, 0.1702], ["Ga", 0.6667, 0.1667, 0.1702], ["Ga", 0.8333, 0.5, 0.1702], ["Ga", 0.0, 0.8333, 0.1702], ["Ga", 1.0, 0.3333, 0.1702], ["N", 0.0, 0.5, 0.1842], ["N", 0.1667, 0.8333, 0.1842], ["N", 0.0, 0.0, 0.1842], ["N", 0.1667, 0.3333, 0.1842], ["N", 0.3333, 0.6667, 0.1842], ["N", 0.3333, 0.1667, 0.1842], ["N", 0.5, 0.5, 0.1842], ["N", 0.6667, 0.8333, 0.1842], ["N", 0.5, 0.0, 0.1842], ["N", 0.6667, 0.3333, 0.1842], ["N", 0.8333, 0.6667, 0.1842], ["N", 0.8333, 0.1667, 0.1842], ["Ga", 0.0, 0.5, 0.227], ["Ga", 0.1667, 0.8333, 0.227], ["Ga", 0.0, 0.0, 0.227], ["Ga", 0.1667, 0.3333, 0.227], ["Ga", 0.3333, 0.6667, 0.227], ["Ga", 0.3333, 0.1667, 0.227], ["Ga", 0.5, 0.5, 0.227], ["Ga", 0.6667, 0.8333, 0.227], ["Ga", 0.5, 0.0, 0.227], ["Ga", 0.6667, 0.3333, 0.227], ["Ga", 0.8333, 0.6667, 0.227], ["Ga", 0.8333, 0.1667, 0.227], ["N", 0.1667, 0.6667, 0.241], ["N", 0.3333, 1.0, 0.241], ["N", 0.1667, 0.1667, 0.241], ["N", 0.3333, 0.5, 0.241], ["N", 0.5, 0.8333, 0.241], ["N", 0.5, 0.3333, 0.241], ["N", 0.6667, 0.6667, 0.241], ["N", 0.8333, 1.0, 0.241], ["N", 0.6667, 0.1667, 0.241], ["N", 0.8333, 0.5, 0.241], ["N", 0.0, 0.8333, 0.241], ["N", 1.0, 0.3333, 0.241], ["H", 0.3333, 1.0, 0.2632], ["H", 0.1667, 0.1667, 0.2632], ["H", 0.3333, 0.5, 0.2632], ["H", 0.5, 0.8333, 0.2632], ["H", 0.6667, 0.6667, 0.2632], ["H", 0.6667, 0.1667, 0.2632], ["H", 0.8333, 0.5, 0.2632], ["H", 0.0, 0.8333, 0.2632], ["H", 1.0, 0.3333, 0.2632], ["N", 0.1713, 0.8244, 0.6526], ["Sc", 0.6744, 0.6561, 0.6762], ["N", 0.5726, 0.2211, 0.8454], ["O", 0.3128, 0.4794, 0.7596], ["O", 0.5124, 0.6258, 0.7051], ["O", 0.3484, 0.8732, 0.8165], ["O", 0.0658, 0.196, 0.8424], ["O", 0.0079, 0.1685, 0.7], ["N", 0.8358, 0.813, 0.7012], ["O", 0.8513, 0.3302, 0.6995], ["O", 0.7954, 0.8662, 0.8763], ["N", 0.4405, 0.7281, 0.8949], ["O", 0.5134, 0.8189, 0.7415], ["Sc", 0.5017, 0.6506, 0.9286], ["Sc", 0.6247, 0.1495, 0.9392], ["Sc", 0.7295, 0.2041, 0.8726], ["O", 0.2473, 0.5556, 0.8417], ["O", 0.6775, 0.8274, 0.6543], ["Sc", 0.397, 0.3396, 0.7524], ["O", 0.1615, 0.4838, 0.6994], ["O", 0.3038, 0.2093, 0.9644], ["Sc", 0.1587, 0.8335, 0.7988], ["O", 0.3009, 0.9009, 0.7605], ["O", 0.2757, 0.8758, 0.8775], ["Sc", 0.1746, 0.1616, 0.6816], ["Sc", 0.3765, 0.7828, 0.8573], ["Sc", 0.3272, 0.9857, 0.6756], ["Sc", 0.4868, 0.091, 0.7489], ["Sc", 0.3318, 0.4758, 0.6807], ["N", 0.49, 0.4698, 0.9105], ["O", 0.6884, 0.5028, 0.702], ["Sc", 0.4339, 0.8362, 0.7789], ["La", 0.6535, 0.4644, 0.8737], ["O", 0.0526, 0.9266, 0.8987], ["La", 0.8765, 0.5196, 0.7943], ["O", 0.8352, 0.6503, 0.652], ["O", 0.3166, 0.3098, 0.7965], ["Sc", 0.7946, 0.6693, 0.7359], ["O", 0.9778, 0.3834, 0.7812], ["Sc", 0.9987, 0.8219, 0.6739], ["N", 0.5959, 0.9444, 0.847], ["Sc", 0.9775, 0.1802, 0.9379], ["O", 0.5715, 0.0542, 0.8994], ["La", 0.2932, 0.3882, 0.8807], ["O", 0.7328, 0.3362, 0.9009], ["N", 0.1792, 0.3197, 0.6544], ["Sc", 0.3324, 0.4996, 0.8075], ["Sc", 0.9425, 0.9232, 0.7791], ["O", 0.1777, 0.885, 0.9574], ["Sc", 0.5205, 0.6409, 0.7522], ["O", 0.0432, 0.6696, 0.8322], ["Sc", 0.058, 0.5169, 0.8542], ["Sc", 0.683, 0.1676, 0.6804], ["O", 0.6711, 0.3252, 0.6552], ["Sc", 0.4695, 0.3174, 0.94], ["O", 0.4754, 0.6935, 0.796], ["O", 0.3927, 0.1416, 0.918], ["O", 0.8876, 0.3441, 0.8436], ["O", 0.1218, 0.3292, 0.96], ["La", 0.2815, 0.774, 0.9317], ["Sc", 0.0088, 0.3219, 0.6721], ["O", 0.8254, 0.6772, 0.958], ["O", 0.3435, 0.1622, 0.6553], ["Sc", 0.5357, 0.3845, 0.8069], ["Sc", 0.8588, 0.8169, 0.926], ["O", 0.4727, 0.2198, 0.7739], ["La", 0.4991, 0.8199, 0.6897], ["O", 0.741, 0.7997, 0.7584], ["O", 0.8559, 0.654, 0.896], ["O", 0.8309, 0.1524, 0.6529], ["O", 0.3108, 0.1929, 0.862], ["Sc", 0.8479, 0.9888, 0.6802], ["N", 0.6432, 0.3313, 0.9585], ["Sc", 0.5042, 0.3247, 0.6833], ["O", 0.0645, 0.5724, 0.9607], ["Sc", 0.7234, 0.9738, 0.7479], ["O", 0.8496, 0.122, 0.8945], ["O", 0.003, 0.6626, 0.7011], ["N", 0.6134, 0.0427, 0.777], ["O", 0.5086, 0.0037, 0.6551], ["Sc", 0.6516, 0.9185, 0.8938], ["La", 0.0753, 0.3372, 0.741], ["Sc", 0.1754, 0.0503, 0.9351], ["O", 0.5031, 0.4832, 0.6546], ["O", 0.0781, 0.6099, 0.8923], ["La", 0.666, 0.762, 0.8331], ["O", 0.9316, 0.0976, 0.7634], ["La", 0.8717, 0.5107, 0.9349], ["O", 0.3323, 0.6494, 0.6545], ["Sc", 0.1633, 0.6549, 0.6752], ["O", 0.1633, 0.9729, 0.7026], ["N", 0.1105, 0.9731, 0.8061], ["Sc", 0.5364, 0.0556, 0.8198], ["Sc", 0.9799, 0.0586, 0.8773], ["O", 0.38, 0.6651, 0.96], ["O", 0.6828, 0.8239, 0.9311], ["O", 0.0054, 0.9938, 0.6534], ["Sc", 0.0486, 0.7669, 0.876], ["O", 0.8407, 0.9406, 0.8124], ["N", 0.5906, 0.5035, 0.7654], ["Sc", 0.1413, 0.8189, 0.73], ["O", 0.7222, 0.5334, 0.8245], ["O", 0.9985, 0.4913, 0.6518], ["La", 0.8815, 0.1704, 0.81], ["O", 0.1223, 0.1945, 0.9067], ["Sc", 0.2096, 0.1569, 0.8249], ["Sc", 0.4066, 0.0893, 0.8782], ["O", 0.4664, 0.4885, 0.8369], ["N", 0.9805, 0.7381, 0.7644], ["O", 0.8068, 0.1774, 0.9584], ["N", 0.3385, 0.313, 0.7073], ["O", 0.7079, 0.0232, 0.7058], ["N", 0.9825, 0.0033, 0.954], ["Sc", 0.8403, 0.488, 0.6799], ["O", 0.4845, 0.9791, 0.9602], ["O", 0.2935, 0.8165, 0.7031], ["O", 0.5117, 0.1509, 0.7053]]}, "definitions": "The barrier for holes is the channel's valence edge less the insulator's, and that for electrons is the insulator's conduction edge less the channel's. By our own rule, the glass's valence edge passes over one filled level for every 20 anions, which in oxides usually puts it 0.2 to 0.7 eV under the highest, and with nitrogen can put it further. Its conduction edge passes over up to as many empty levels that are spread over fewer than ten atoms.", "run_times": ["r²SCAN and HSE06 on the channel's crystal (4 atoms): 11 s on 16 vCPUs (Intel Xeon).", "melt, quench and vibrations of the glass with PET-MAD, 6 runs (104 atoms): 1,725 to 2,470 s each on 4 vCPUs (AMD EPYC).", "r²SCAN relaxation of the glass in the DFT code, 6 runs (104 atoms): 177 to 760 s each on 16 vCPUs (Intel Xeon).", "levels of the glass in the DFT code, once with HSE06 and twice with dielectric-dependent PBE0, 6 runs (104 atoms): 423 to 612 s each on 16 vCPUs (Intel Xeon).", "melt and quench of the insulator on the channel with PET-MAD, 10 runs (285 atoms): 744 to 4,733 s each on 16 vCPUs (AMD EPYC, Intel Xeon).", "r²SCAN relaxation of the stack in the DFT code, 10 runs (375 atoms): 665 to 1,162 s each on 16 vCPUs (Intel Xeon)."]}